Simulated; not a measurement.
{"formula": "FeGeAsO", "space_group": "Pmc2_1", "property": "Bader charges", "method": {"name": "r²SCAN, with Bader's analysis of the density", "program": "our DFT code", "known_error": "In our tests on over 100 crystals, our DFT code's and VASP's mean charges of an element differed by 0.01 e in the median, and by about 0.3 e at most, in perchlorates, where our DFT code's match a calculation with all the electrons."}, "notes": ["A Bader charge is not an oxidation state: in a salt it's usually smaller, and in an alloy it also counts how the atoms share the space.", "Our own script averages the atoms' charges, and gives any maximum of the density on a bond between two like atoms of a non-metal or metalloid to those atoms.", "Electrons between the atoms, as in an electride, count as an atom's unless the density has a maximum there.", "The remaining notes are on the crystal's structure and ground state.", "r²SCAN can give a metal moments that are too large, or that the real one lacks, and can choose the wrong order."], "caution": "The crystal's structure or ground state is in some doubt; see the notes after the results.", "values": {"mean_charges_e": {"Fe": 1.02, "Ge": 0.91, "As": -0.68, "O": -1.25}, "mean_basin_volumes_Å3": {"Fe": 12.6, "Ge": 16.2, "As": 25.8, "O": 12.8}}, "structure": {"cell": {"a": 3.892, "b": 5.976, "c": 5.807}, "sites": [["Fe", "2a", 0, 0.1368, 0], ["Ge", "2b", 0.5, 0.2805, 0.3945], ["As", "2b", 0.5, 0.3018, 0.8279], ["O", "2a", 0, 0.169, 0.344]], "relaxed_in": "r²SCAN", "starting_structure": "a calculated one from the Open Quantum Materials Database"}, "ground_state": {"method": "r²SCAN", "program": "our DFT code", "energy_above_hull_meV_per_atom": 398, "magnetic_order": "antiferromagnetic"}, "notes_on_the_results": {"notes": ["The remaining notes are on the crystal's structure and ground state.", "Started from a learned potential's guess instead, DFT relaxes the crystal into another form, with space group Pmc2_1 and 16.50 Å³ per atom, which is 16 meV per atom lower, and which the energy above the hull doesn't count."]}, "run_times": {"this_property": ["Our DFT code, r²SCAN single point with Bader charges (16 atoms, 360 k-points, spin-polarised): 39 s on 16 vCPUs (AMD EPYC)."]}}